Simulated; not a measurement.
{"formula": "CsNO2", "space_group": "P3_121", "property": "point defect", "of": {"defect": "F on O's site"}, "method": {"name": "HSE06 supercell at one k-point, with the atoms held where r²SCAN left them after a search in PBEsol, and corrected for its size", "program": "VASP 6.6.1, with our DFT code for the band gap and the permittivities, and pydefect 0.10.1 for the correction"}, "notes": ["Charges from +1 to −1 were calculated, in a supercell of 48 atoms whose images lie 9.9 Å apart. There, at one mean-value k-point, away from Γ, VASP relaxed twelve defect structures with PBEsol, and then, with r²SCAN, the best at each charge that the defect held. A relaxation stops, often at its first step in the second functional, once it is predicted to gain under 4 meV more in the first or 8 meV in the second, and that gain is counted. One that runs out of steps may have up to 50 meV left. The size correction (after Kumagai and Oba) uses a static permittivity of 6.1 to 6.8 by axis.", "Each charge's spin was chosen at a k-point that splits degenerate levels, and in PBEsol unless another came close there, so a higher one may be the true one. Only the nearest neighbours are listed, so longer bonds may be left out.", "The remaining notes are on the crystal's structure and ground state.", "The gap in r²SCAN is typically 20 to 30% too narrow, by our tests."], "caution": "Some of these results are doubtful; see the notes after them.", "values": {"host_band_gap_eV": 4.29, "stable_charges": null, "transition_levels": [{"charges": "+1/0", "above_valence_band_eV": 0.78, "below_conduction_band_eV": 3.52}, {"charges": "0/-1", "above_valence_band_eV": null, "below_conduction_band_eV": null}]}, "structure": {"cell": {"a": 5.934, "c": 7.889}, "sites": [["Cs", "3a", 0.303, 0, "1/3"], ["N", "3b", 0.3166, 0, "5/6"], ["O", "6c", 0.1087, 0.4847, 0.0524]], "relaxed_in": "r²SCAN", "starting_structure": "a calculated one from the Materials Project"}, "ground_state": {"method": "r²SCAN", "program": "our DFT code", "energy_above_hull_meV_per_atom": 0, "magnetic_order": "none"}, "notes_on_the_results": {"notes": ["VASP then ran HSE06 on three of the defect's structures and on the perfect cell, with the atoms held. Those are the states that were stable in r²SCAN or might become so, and the hybrid hasn't tested any other charge. The valence-band top is the perfect cell's highest level, moved by r²SCAN's step from its k-point to the true top, and the gap of 4.3 eV is HSE06's by our DFT code.", "The study in r²SCAN has these doubts. At a charge of −1, but for the move of the conduction-band bottom to HSE06's, electrons are bound hardly more deeply than in the perfect crystal, if at all, and may lie on the host. So that charge isn't counted. Whether a charge more negative than 0 is stable isn't known, since that turns on an energy that this method can't give. The hybrid ran only on its structures, so a level beside a charge of −1 isn't settled here either.", "As the Fermi level rises through the gap, the defect's charge seems to go from +1 to 0, then −1. (+1/0) lies 0.78 eV above the valence-band top and 3.52 eV below the conduction-band bottom. (0/−1) isn't settled, and came out 2.76 eV above the valence-band top and 1.53 eV below the conduction-band bottom.", "Counting from the valence-band top, the study from r²SCAN's energies, in the same gap, has (+1/0) at 0.94 eV; (0/−1) at 2.72 eV. Not all of that study's levels are settled.", "At a charge of +1, it has 1 N at 1.68 Å, where O had 1 N at 1.26 Å, and lies 0.4 Å off the site. At a charge of 0, with one unpaired electron and 98% of the atoms' spin on one N and one O, it has 1 N at 1.98 Å, where O had 1 N at 1.26 Å, and lies 0.5 Å off the site. At a charge of −1, with two unpaired electrons and 98% of the atoms' spin on one N and one O, it has 2 N at 2.68 to 2.97 Å, 4 Cs at 2.72 to 3.02 Å and 3 O at 2.91 to 2.94 Å, where O had 1 N at 1.26 Å and 1 O at 2.12 Å, and lies 0.9 Å off the site, and one N atom has moved 0.9 Å away from the defect's site.", "At a charge of 0, HSE06 leaves a force of 1.2 eV/Å, net of any in the perfect cell, on an atom, so that state might gain up to some tenths of an eV by relaxing.", "In the study in r²SCAN, the last hole at a charge of +1 is bound hardly more deeply, if at all, than one that traps itself in the perfect crystal, which gains 1.28 eV with its self-interaction avoided. So it may belong or pass to the host, and that charge may not be stable. HSE06 often makes so wide a gap too narrow, by a few tenths of an eV or, in the widest, by over 2 eV, so levels may lie further from one edge or both than is given, and one just inside the true gap may be missed."], "on_the_method": {"known_error": "Twenty donors' levels were 0.13 eV from measured ones on average, but the eight deeper than 0.1 eV were 0.3 off and the worst 1.2."}}, "run_times": {"this_property": ["Our DFT code, r²SCAN single point (12 atoms, 36 k-points): 9 s on 4 vCPUs (Intel Xeon).", "Our DFT code, HSE06 single point with band energies (12 atoms, 36 k-points, bands at 3 k-points): 27 s on 16 vCPUs (AMD EPYC).", "Our DFT code, r²SCAN single point with band energies (12 atoms, 100 k-points, bands at 4 k-points): 20 s on 4 vCPUs (Intel Xeon).", "Our DFT code, r²SCAN DFPT Γ-point phonons, permittivity and Born charges with their ground state (12 atoms, 100 k-points, further k-points of its own for the field's response): 17 s on 16 vCPUs (AMD EPYC).", "pydefect, finite-size charge corrections, 13 runs: 2 to 3 s each on 4 vCPUs, summing to 27 s.", "Its runs, timed or not, include those on the perfect crystal, and the semilocal search for the defect's structures."]}}